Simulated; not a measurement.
{"property": "binding energies and charge levels of a defect pair", "host": "β-Ga₂O₃", "formula": "Ga2O3", "space_group": "C2/m", "defect": "Fe on a site of Ga next to an interstitial Li", "symbol": "Fe_Ga–Li_i", "method": "The defects' values and the gaps are calculated by DFT, and not measured. The main ones are the hybrid HSE06's, with PBE0's and r²SCAN's beside them where those were obtained. The program is the DFT code, a plane-wave PAW code, at 420 eV, with one mean-value k-point in each supercell. In every functional the cell is held at r²SCAN's lattice, and the host's sites and the distances between them are r²SCAN's. At each charge r²SCAN relaxed many starts in the small cell (sites, bonds made or broken, spins and random moves), and the best of those in the main cell. HSE06 then relaxed the best few at the charges that might be stable, with further starts where a carrier might settle on one atom. PBE0, whose gap is wider, relaxed HSE06's lowest states again. Charged cells have Kumagai and Oba's correction (Phys. Rev. B 89, 195205), by our own code, with the static permittivity. Band edges are the perfect crystal's in the same functional, a hybrid's from a coarse mesh plus r²SCAN's change to a fine one, and they aren't shifted to the measured gap. As a check of the size, r²SCAN's lowest structures were relaxed again in the large cell. There is no spin–orbit coupling, dispersion term or vibrational energy. Each run's spin is collinear and fixed. Open shells with no net spin were tried only on dangling bonds in a covalent crystal, or where some moments had turned over by themselves. Holes on separate anions were mostly tried only with parallel spins, so their net spin is undecided.", "known_error": "Against 60 measured levels of pairs, most of them in Si and none a deep one in an oxide, this method's HSE06 missed by 0.09 eV on average and by at most 0.42, so close levels or spins may be in the wrong order, and 14 of the 60 came out metastable or at or beyond a band's edge. Against 18 measured binding energies HSE06 missed by 0.21 eV on average and by at most 0.74, nearly always binding too strongly. Other functionals' values weren't checked against measurements. Levels in wide-gap oxides and nitrides are probably less sure, since they move with the share of exact exchange. The large cell moved about 95% of r²SCAN's levels and bindings by 0.09 eV or less, though it tends to move a layered host's further. Searching 61 defects again, with three times the random moves, found a lower state in HSE06 for 5 of them, by 0.2 to 0.5 eV, and at 7 of 183 stable charges.", "definitions": "The two parts are nearest neighbours of their kinds of site, and an interstitial lies beside its partner or on an atom beside it. A binding energy is the separate parts' energy less the pair's, so it's positive where they attract. At a fixed charge the parts share it in the cheapest way that their counted states allow, which may leave a hole (h⁺) or an electron (e⁻) to the crystal. At a given Fermi level each has its own stable charge, and electrons come and go at that level. A neutral defect is the lowest of its neutral state and its charged ones with their carriers given to the crystal, at the band's edge or self-trapped. Each charge has the lowest sites, shape and spin that were found for it, so a level may join states on unlike sites. Levels are thermodynamic. Stable charges, structures and unlabelled values are HSE06's. A level at or just beyond an edge is of a localised state, and may lie inside the real gap, above all where HSE06's is too narrow. Another functional's values are for the same charges, from its own valence band, and may lie outside its own gap. They're left out where no such state was obtained in it, or its lowest isn't counted. A state isn't counted if a carrier has over 30% of its weight spread on the far half of the atoms, so shallow, hydrogen-like levels are missing, and such a donor or acceptor shows as charged across the gap. Nor is one in which the host breaks down at an extreme charge, by joining its anions with more holes than the parts bring or by further atoms leaving their sites, though most that have a milder charge's shape do count, as do most pairs with v_O at +2. Such states weren't searched in full. A state's energy is its cell's less the perfect cell's, with its electrons exchanged at the valence band's top and no reservoir for its atoms. Its nearest atoms are in Å from its middle. An atom's moment is the spin in its share of the cell, which can be a neighbour's dangling bond's. A small v is a vacancy.", "notes_with_values_in_HSE06_unless_they_name_another_method": ["Some of these results are doubtful; see the notes after them."], "band_gap_eV": {"HSE06": 4.18, "PBE0": 4.9, "r2SCAN": 3.03}, "binding_energies": {"at_fixed_charge": [{"reaction": "Fe_Ga(+1) + Li_i(+1) → Fe_Ga–Li_i(+2)", "binding_eV": {"HSE06": -0.29, "PBE0": -0.3, "r2SCAN": -0.38, "r2SCAN_in_the_large_cell": -0.39}}, {"reaction": "Fe_Ga(0) + Li_i(+1) → Fe_Ga–Li_i(+1)", "binding_eV": {"HSE06": 0.03, "PBE0": 0.03, "r2SCAN": 0.03, "r2SCAN_in_the_large_cell": 0.03}}, {"reaction": "Fe_Ga(-1) + Li_i(+1) → Fe_Ga–Li_i(0)", "binding_eV": {"HSE06": 0.71, "PBE0": 0.71, "r2SCAN": 0.69, "r2SCAN_in_the_large_cell": 0.68}}], "by_fermi_level_in_HSE06": [{"fermi_level": "the host's own trapped hole's", "reaction": "Fe_Ga(+1) + Li_i(+1) → Fe_Ga–Li_i(+2)", "binding_eV": {"HSE06": -0.29}}, {"fermi_level": "mid-gap", "reaction": "Fe_Ga(0) + Li_i(+1) → Fe_Ga–Li_i(+1)", "binding_eV": {"HSE06": 0.03}}, {"fermi_level": "the conduction band's bottom", "reaction": "Fe_Ga(-1) + Li_i(+1) → Fe_Ga–Li_i(0)", "binding_eV": {"HSE06": 0.71}}], "between_neutral_defects_in_HSE06": {"binding_eV": {"HSE06": 1.1}, "with_their_carriers_in_the_crystal": ["Li_i(+1)"]}}, "stable_charges_in_HSE06": [2, 1, 0], "charge_transition_levels": [{"transition": "(+2/+1)", "above_valence_band_eV": {"HSE06": 0.32, "PBE0": 0.69, "r2SCAN": 0.18, "r2SCAN_in_the_large_cell": 0.17}, "below_conduction_band_in_HSE06_eV": 3.86}, {"transition": "(+1/0)", "above_valence_band_eV": {"HSE06": 3.11, "PBE0": 3.49, "r2SCAN": 2.53, "r2SCAN_in_the_large_cell": 2.53}, "below_conduction_band_in_HSE06_eV": 1.08}], "parts_alone": {"Fe_Ga": {"stable_charges_in_HSE06": [1, 0, -1], "charge_transition_levels": [{"transition": "(+1/0)", "above_valence_band_eV": {"HSE06": 0.64, "PBE0": 1.02, "r2SCAN": 0.58, "r2SCAN_in_the_large_cell": 0.58}, "below_conduction_band_in_HSE06_eV": 3.54}, {"transition": "(0/-1)", "above_valence_band_eV": {"HSE06": 3.79, "PBE0": 4.17, "r2SCAN": 3.19, "r2SCAN_in_the_large_cell": 3.18}, "below_conduction_band_in_HSE06_eV": 0.39}]}, "Li_i": {"stable_charges_in_HSE06": [1], "charge_transition_levels": []}}, "states": [{"method": "HSE06", "charge": 2, "stable_for_fermi_levels_eV": [0.0, 0.32], "net_spin_μB": 4, "structure": "One Li lies between the sites, with 4 O at 1.74 to 2.21 Å and 2 Ga at 2.30 to 2.37 Å. One Fe lies on a 6-fold site of Ga, with 6 O at 1.82 to 2.12 Å. Those two atoms are 3.11 Å apart. Its largest moments, in μB, are 3.63 on Fe, 0.13 on O and 0.10 on O.", "energy_eV": {"HSE06": -903.879}, "of_which_Kumagai_Oba_correction_eV": 0.679, "nearest_atoms": ["Li -0.90 0.76 1.01", "Fe 0.90 -0.76 -1.01", "O 0.67 0.80 0.27", "O 0.58 -2.15 0.11", "O -1.96 2.21 1.36", "O -1.94 -0.70 1.37", "O 2.73 -0.76 -0.68", "O -0.95 -0.73 -1.57", "O 1.05 0.66 -2.33", "O 1.04 -2.32 -2.44", "O -0.34 0.77 3.16", "Ga -2.44 0.76 2.72", "Ga 1.21 0.79 2.08", "Ga -2.45 2.30 -0.43", "Ga -2.46 -0.80 -0.40"], "next_state_found": {"method": "HSE06", "higher_by_eV": {"HSE06": 0.06}, "net_spin_μB": 4, "structure": "One Li lies between the sites, with 3 O at 1.73 to 1.84 Å and 4 Ga at 2.32 to 2.57 Å. One Fe lies on a 6-fold site of Ga, with 6 O at 1.83 to 2.15 Å. Those two atoms are 3.70 Å apart. Its largest moments, in μB, are 3.63 on Fe, 0.14 on O and 0.10 on O."}}, {"method": "HSE06", "charge": 1, "stable_for_fermi_levels_eV": [0.32, 3.11], "net_spin_μB": 5, "structure": "One Li lies between the sites, with 4 O at 1.74 to 2.23 Å and 3 Ga at 2.31 to 2.60 Å. One Fe lies on a 6-fold site of Ga, with 6 O at 1.94 to 2.15 Å. Those two atoms are 3.68 Å apart. Its largest moments, in μB, are 4.30 on Fe, 0.15 on O, 0.12 on O and 0.11 on O.", "energy_eV": {"HSE06": -903.559}, "of_which_Kumagai_Oba_correction_eV": 0.205, "nearest_atoms": ["Li 0.67 1.53 -0.76", "Fe -0.67 -1.53 0.76", "O 2.25 1.51 -1.50", "O -0.39 2.97 -0.38", "O -0.37 0.07 -0.40", "O -0.32 -3.06 -0.37", "O -2.60 -1.52 0.45", "O 1.24 -1.50 1.49", "O -0.82 -3.06 2.22", "O -0.84 0.03 2.23", "O 1.24 1.52 1.40", "Ga -0.85 1.52 0.97", "Ga 2.79 1.51 0.31", "Ga -0.88 3.06 -2.18", "Ga -0.88 -0.04 -2.19"], "next_state_found": {"method": "HSE06", "higher_by_eV": {"HSE06": 0.02}, "net_spin_μB": 5, "structure": "One Fe lies on a 6-fold site of Ga, with 6 O at 1.94 to 2.11 Å. One Li lies between the sites, with 4 O at 1.73 to 2.25 Å and 4 Ga at 2.30 to 2.61 Å. Those two atoms are 3.09 Å apart. Its largest moments, in μB, are 4.30 on Fe, 0.14 on O, 0.12 on O and 0.10 on O."}}, {"method": "HSE06", "charge": 0, "stable_for_fermi_levels_eV": [3.11, 4.18], "net_spin_μB": 4, "structure": "One Fe lies on a 6-fold site of Ga, with 6 O at 1.94 to 2.22 Å and 1 Li at 2.23 Å. One Li lies between the sites, with 4 O at 1.79 to 2.20 Å, 1 Fe at 2.23 Å and 1 Ga at 2.37 Å. Those two atoms are 2.23 Å apart. Its largest moments, in μB, are 3.66 on Fe.", "energy_eV": {"HSE06": -900.45}, "of_which_Kumagai_Oba_correction_eV": 0, "nearest_atoms": ["Fe -0.75 0.00 0.82", "Li 0.75 0.00 -0.82", "O 2.33 0.00 -1.66", "O -0.19 -1.57 -0.59", "O -0.19 1.57 -0.60", "O -2.60 0.00 0.24", "O -0.68 1.64 2.10", "O -0.68 -1.64 2.11", "O 1.42 0.00 1.28", "Ga 2.91 0.01 0.15", "Ga -0.73 1.56 -2.34", "Ga -0.73 -1.57 -2.34"], "next_state_found": {"method": "HSE06", "higher_by_eV": {"HSE06": 0.21}, "net_spin_μB": 4, "structure": "One Li lies between the sites, with 4 O at 1.74 to 2.28 Å and 3 Ga at 2.32 to 2.56 Å. One Fe lies on a 6-fold site of Ga, with 6 O at 2.00 to 2.23 Å. Those two atoms are 3.79 Å apart. Its largest moments, in μB, are 3.68 on Fe."}}], "search": {"charges_tried": [-1, 0, 1, 2, 3, 4], "r2SCAN_relaxations_in_the_small_cell": 414, "r2SCAN_relaxations_in_the_main_cell": 44, "HSE06_relaxations": 25}, "host_crystal": {"lattice": "relaxed in r²SCAN", "primitive_cell_Å": ["0.0000 3.0389 0.0000", "-1.3883 0.0000 5.6397", "6.1273 -1.5195 0.0024"], "atoms_Å": ["Ga 0.7000 0.0000 1.6630", "Ga 4.0390 1.5195 3.9792", "Ga 3.9246 0.0000 1.0480", "Ga 0.8144 1.5195 4.5941", "O 1.1667 0.0000 3.4363", "O 3.5723 1.5195 2.2059", "O 2.0360 0.0000 0.3591", "O 2.7030 1.5195 5.2830", "O 5.0319 0.0000 4.2674", "O -0.2929 1.5195 1.3748"], "static_permittivity_in_r2SCAN_xx_yy_zz": [10.2, 10.4, 12.2], "supercells": {"small": {"atoms": 80, "nearest_image_Å": 9.5}, "main": {"atoms": 170, "nearest_image_Å": 12.6, "matrix": [[-2, -2, -1], [-4, 1, 0], [1, -1, -2]], "k_point": [0.23, -0.188, -0.083]}, "large": {"atoms": 340, "nearest_image_Å": 16.3}}}, "notes_on_the_results": {"notes_with_values_in_HSE06_unless_they_name_another_method": ["Fe_Ga(+1) has another spin within 0.1 eV, so its spin is undecided.", "In HSE06 the host traps a hole by itself, 0.24 eV from the band's edge, so a further one that a defect holds no more than 0.05 eV deeper isn't counted."]}, "run_times": ["search of many r²SCAN relaxations, four at a time, in the small cell, 9 runs (80 to 81 atoms): 551 to 4,504 s each on 16 vCPUs (AMD EPYC, Intel Xeon).", "r²SCAN relaxation, in the main cell, 45 runs: 52 to 629 s each on 8 vCPUs (AMD EPYC, Intel Xeon).", "HSE06 band edges, in the primitive cell (10 atoms): 16 s on 32 vCPUs (AMD EPYC).", "r²SCAN band edges, in the primitive cell, 2 runs (10 atoms): 4 to 44 s each on 32 vCPUs (AMD EPYC).", "HSE06 relaxation, in the main cell, 26 runs: 7 to 21 s each on one H100.", "r²SCAN relaxation, in the large cell: 58 s on 32 vCPUs (AMD EPYC).", "r²SCAN relaxation, in the large cell, 3 runs: 11 to 13 s each on one H100.", "PBE0 relaxation, in the main cell, 4 runs: 7 to 12 s each on one H100.", "PBE0 band edges, in the primitive cell (10 atoms): 13 s on 32 vCPUs (AMD EPYC)."]}